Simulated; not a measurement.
{"formula": "Ca4Cu", "space_group": "C2/m", "property": "orbital make-up of the electronic states", "method": {"name": "r²SCAN, with Löwdin's projections of the states", "program": "our DFT code", "known_error": "In our tests on 61 crystals, our DFT code and VASP agreed within 0.05 eV on a centre and 1 point on a share nine times in ten, but another choice of orbitals often changes a share by 10 to 60% of itself, and typically moves a centre by 0.1 eV, or by 0.3 for an early metal's d and 0.7 for a metal's p."}, "notes": ["Our DFT code projects the states on free atoms' orbitals, made orthogonal by Löwdin's method, and our own script averages over energy, so counts and shares are approximate.", "A shell's centre is the mean energy of the middle 80% of its filled states, over all its element's atoms, and its marks are the means around their 10% and 90% points. Its count includes its share of the bonds, so a formally empty shell has one too.", "Energies are from the Fermi level, and states are counted down to −12 eV. A shell may have gaps between its marks, so its centre is a mean and needn't be a level. Weight in a distant band can pull a mark far out, and the centre too.", "Densities of states are of both spins, and are converged to about 5%, except beside narrow peaks and in dips. Those at the Fermi level are averaged over about 0.1 eV, so beside a steep edge they take in its tail.", "The rest of the states lies in shells that aren't named, such as most elements' outer s, or in no orbital, as between the atoms. Most metals' empty p shells aren't projected on, so their neighbours' counts and shares take in part of that weight.", "The empty d shell of Ca is projected on for the shares, and not for the counts.", "The d shell of Ca is wide enough to take in part of the neighbours' states, so its weight at the Fermi level can be too high."], "structure": {"cell": {"a": 15.959, "b": 6.444, "c": 7.35, "beta": 112.25}, "sites": [["Ca", "4i", 0.0687, 0, 0.3566], ["Ca", "4i", 0.1625, 0, 0.9927], ["Ca", "4i", 0.3215, 0, 0.6913], ["Ca", "4i", 0.4138, 0, 0.2598], ["Cu", "4g", 0, 0.3075, 0]], "relaxed_in": "r²SCAN", "starting_structure": "a calculated one from the Alexandria database"}, "values": {"filled_shells": {"Cu 3d": {"electrons_per_atom": 9.9, "centre_eV": -2.96, "lower_mark_eV": -3.3, "upper_mark_eV": -2.5}}, "states_at_the_fermi_level_per_eV_per_atom": 0.81, "mean_states_per_eV_per_atom_in_ranges_from_the_fermi_level": {"−1.5 to 0 eV": 0.62, "−0.3 to 0 eV": 0.82, "0 to 0.3 eV": 0.92, "0 to 1.5 eV": 1.27}, "shares_at_the_fermi_level_percent": {"Ca 3d": 61, "Cu 3d": 1, "the rest": 38}, "states_at_the_fermi_level_per_eV_per_atom_of_its_element": {"Ca 3d": 0.62, "Cu 3d": 0.052}}, "ground_state": {"method": "r²SCAN", "program": "our DFT code", "energy_above_hull_meV_per_atom": 48, "magnetic_order": "none"}, "notes_on_the_results": {"notes": ["Within 1.5 eV of the Fermi level the density of states, per eV and atom and averaged over about 0.1 eV, is highest (1.46) at +0.70 eV. Within 1.5 eV of the Fermi level it is lowest (0.47) at the lower end of that range."]}, "run_times": {"this_property": ["Our DFT code, r²SCAN single point with density of states, 2 runs (10 atoms, 180 k-points, 1,210-point k-mesh for the density of states): 65 to 90 s each on 16 vCPUs (Intel Xeon).", "Of these, the runs added for the analysis of the shells (methods run: r²SCAN) used 24 vCPU-minutes.", "Of these, the runs added for the analysis of the Fermi level (methods run: r²SCAN) used 17 vCPU-minutes.", "A calculation may also rest on runs that weren't added for it."]}}